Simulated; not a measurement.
{"formula": "ZnNiFeF6", "space_group": "P4_2nm", "property": "orbital make-up of the electronic states", "method": {"name": "r²SCAN+U (U = 2.4 eV on Ni and 2.5 eV on Fe), with Löwdin's projections of the states", "program": "our DFT code", "known_error": "In our tests on eleven compounds of Cr to Ni, VASP's U, which acts on other orbitals than our DFT code's, gave the d states 1 to 9 points more of the valence edge, in one made the lowest empty state another band's, and moved the d states' centre up by up to 0.4 eV and the anion's p down by up to 0.6 in the five where those were compared, while another choice of orbitals often changes a share by 10 to 60% of itself."}, "notes": ["Our DFT code projects the states on free atoms' orbitals, made orthogonal by Löwdin's method, and our own script averages over energy, so counts and shares are approximate.", "A shell's centre is the mean energy of the middle 80% of its filled states, over all its element's atoms, and its marks are the means around their 10% and 90% points. Its count includes its share of the bonds, so a formally empty shell has one too.", "What a shell has below the lowest energy that is counted, as in the 2s bands of N, O and F, is left out, so its count can be short.", "In our tests against measurement (in arXiv:1505.05245 and arXiv:2007.11150), r²SCAN put the d states of Zn and Cd 1.6 to 3.2 eV too high.", "Energies are from the valence-band top, and states are counted down to −12 eV, or −17 for Zn 3d. A shell may have gaps between its marks, so its centre is a mean and needn't be a level. Weight in a distant band can pull a mark far out, and the centre too.", "The U lowers the filled states of the shell that it acts on and raises the empty ones, so these figures depend on its size.", "The shares of the highest filled and the lowest empty state are means over any states that are degenerate with them. Those within 0.3 eV can differ, since a flatter band nearby can outweigh that state.", "The remaining notes are on the crystal's structure and ground state.", "In our tests on five chlorides and bromides, the gap in r²SCAN with a U was up to 1.5 eV too narrow. We have tested no fluoride, whose gap may be several eV too narrow.", "r²SCAN+U can choose the wrong magnetic order, or give one to a crystal that really has none."], "caution": "Some of these results are doubtful; see the notes after them.", "values": {"filled_shells": {"Zn 3d": {"electrons_per_atom": 10.0, "centre_eV": -5.44, "lower_mark_eV": -7.2, "upper_mark_eV": -3.5}, "Ni 3d": {"electrons_per_atom": 8.1, "centre_eV": -3.88, "lower_mark_eV": -7.0, "upper_mark_eV": -2.6}, "Fe 3d": {"electrons_per_atom": 6.1, "centre_eV": -3.26, "lower_mark_eV": -6.6, "upper_mark_eV": -0.3}, "F 2p": {"electrons_per_atom": 5.8, "centre_eV": -5.45, "lower_mark_eV": -7.4, "upper_mark_eV": -3.3}}, "shares_within_0.3_eV_of_the_valence_band_top_percent": {"Fe 3d": 94, "F 2p": 4, "the rest": 1}, "shares_within_0.3_eV_of_the_conduction_band_bottom_percent": {"Ni 3d": 9, "F 2p": 3, "the rest": 88}, "shares_of_the_highest_filled_state_percent": {"Fe 3d": 90, "F 2p": 8, "Ni 3d": 1, "Zn 3d": 1, "the rest": 1}, "shares_of_the_lowest_empty_state_percent": {"F 2p": 1, "the rest": 99}, "other_spins_edge_below_the_valence_band_top_eV": 1.8, "other_spins_edge_above_the_conduction_band_bottom_eV": 0.16, "top_and_bottom_have_opposite_spins": true}, "structure": {"cell": {"a": 4.691, "c": 9.511}, "sites": [["Zn", "2a", 0, 0, 0], ["Ni", "2a", 0, 0, 0.3345], ["Fe", "2a", 0, 0, 0.6676], ["F", "4c", 0.1947, 0.1947, 0.1688], ["F", "4c", 0.1981, 0.1981, 0.4953], ["F", "4c", 0.2002, 0.2002, 0.8382]], "relaxed_in": "r²SCAN+U (U = 2.4 eV on Ni and 2.5 eV on Fe)", "starting_structure": "a calculated one from the Alexandria database"}, "ground_state": {"method": "r²SCAN+U", "program": "our DFT code", "energy_above_hull_meV_per_atom": 4, "magnetic_order": "ferrimagnetic", "kind_of_order_is_decided_in_this_method": false}, "notes_on_the_results": {"notes": ["The rest of the states lies in shells that aren't named, such as most elements' outer s, or in no orbital, as between the atoms. At the conduction-band bottom it is so large that the named shells are a poor description. Most metals' empty p shells aren't projected on, so their neighbours' counts and shares take in part of that weight.", "The remaining notes are on the crystal's structure and ground state.", "The magnetic order is undecided, since the lowest states are too close to rank with confidence.", "The gap depends on the order: in r²SCAN+U and on the same k-points, another state, with opposed spins and no net moment, has a gap that is 0.14 eV wider.", "The electrons with a U may settle in several states, and this is the lowest that a search found in this cell."]}, "run_times": {"this_property": ["Our DFT code, r²SCAN+U single point with density of states (18 atoms, 108 k-points, 864-point k-mesh for the density of states, spin-polarised): 75 s on 16 vCPUs (AMD EPYC)."]}}